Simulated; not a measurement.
{"material": "Mo₂B on ZnO(10-10)", "family": "contacts to zinc oxide and gallium oxide", "design": {"semiconductor": "ZnO", "face": "(10-10)", "contact": "Mo2B"}, "name": "Mo₂B on ZnO(10-10)", "semiconductor": "ZnO", "semiconductor_face": "(10-10)", "contact": "Mo2B", "contact_structure": "relaxed from COD 1511240", "contact_space_group": "I4/mcm", "spin": "none, so any magnetic order is left out", "terminating_element": null, "segregated_element": null, "method": "Periodic cells of alternating semiconductor and contact, each with two interfaces and its own orientation of the contact, which takes the strain. The learned potential PET-MAD chose each cell's endings and arrangement. Our DFT code then relaxed all but the semiconductor's middle in r²SCAN (PAW, 480 eV). A barrier joins r²SCAN's Fermi level to the bulk's HSE06 band edges through the electrostatic potential in that middle, with spin–orbit coupling in the valence edge. It and the interface energy are means of the cell's two interfaces. The interface energy is against the bulk semiconductor and the strained contact, whose strain energy is the learned potential's, at the chemical potentials given, which are in the middle of any range that is left free, and against the pure element for any added atoms. That with no reservoir has each cell at the potentials that favour it least, of those that the two crystals allow. A relaxation has settled once its forces are under 0.12 eV/Å and the next step promises under 0.03 eV, or once they are under 0.35 eV/Å and two steps have gained under 0.03 eV.", "check_against_measurements": {"summary": "This method failed its comparison with measurements on such contacts. Against published electron barriers of 28 contacts on ZnO and β-Ga₂O₃, it was 0.57 eV off (root mean square), and 0.28 eV too low on average. The difference between two contacts was 0.75 eV off, which is worse than the 0.25 eV of predicting none, as it makes barriers vary with the metal far more than measured ones do. Compounds and interface energies are unchecked. That comparison came before the search was made to favour stoichiometric faces, and a rerun of most of its cases was still worse than predicting none. The calculated gaps of ZnO and β-Ga₂O₃ are only 2.50 and 4.19 eV, against a measured 3.35 (as quoted in Allen's thesis, University of Canterbury, 2008) and 4.88 (as quoted by Mock et al., Physical Review B 96, 245205, 2017), so hole barriers are probably too low. So these values are this method's, and aren't known to be a real contact's.", "properties": {}}, "notes": ["with one cell, the barrier is that of the arrangement found, and another search could give a different one", "every interface is clean and at 0 K; the search lets the outer 3 to 4 Å of each crystal mix, which for a reactive metal can take up most or all of the contact, as that may be only 11 Å thick", "the search is short and can miss the lowest arrangement, and the barriers have no image lowering or band bending", "the k-mesh is shifted to leave out the zone's centre, so states at a band's very edge aren't sampled; a negative barrier means that the Fermi level lies in the band, and its size is rough", "VASP supplied the band edges' small steps from the k-mesh to the true extrema, and the spin–orbit shift", "in choosing the cells, any more or less O than a stoichiometric face has was priced at whichever end of the semiconductor's range of chemical potentials favours it least"], "caution": "Some of these results are doubtful; see the notes after them.", "electron_barrier_eV": 0.02, "hole_barrier_eV": 2.48, "hse06_band_gap_eV": 2.5, "interface_energy_J_per_m2": 1.87, "interface_energy_with_no_reservoir_J_per_m2": 2.1, "values_are": "means over the cells", "cells_without_a_result": 0, "barrier_standard_error_eV": 0.27, "barrier_standard_error_is": "from the 0.27 eV by which such a contact's cells usually scatter", "chemical_potentials_against_the_elements_eV": {"Zn": -1.64, "O": -1.64, "Mo": -0.25, "B": -0.49}, "cells": [{"contact_face": "(100)", "contact_strains_percent": [2.3, -5.6], "area_angstrom2": 50.8, "formula": "B17Mo40O54Zn54", "electron_barrier_eV": 0.02, "hole_barrier_eV": 2.48, "interface_energy_J_per_m2": 1.87, "k_mesh": [6, 4, 1], "largest_force_eV_per_angstrom": 0.095, "relaxation_settled": true, "thickest_mixed_layer_angstrom": 0.0, "contact_atoms": 57, "contact_atoms_over_3.6_angstrom_from_the_semiconductors": 35, "structure_from_the_learned_potential": {"lattice_angstrom": [[0.0, 5.226, 0.0], [-9.716, 0.0, 0.0], [-2.563, -0.086, 39.48]], "species": ["B", "B", "B", "B", "Mo", "Mo", "Mo", "Mo", "Mo", "Mo", "Mo", "Mo", "B", "O", "O", "Zn", "Zn", "O", "Zn", "Zn", "O", "O", "O", "Zn", "Zn", "O", "Zn", "O", "O", "Zn", "Zn", "O", "Zn", "O", "Zn", "O", "Zn", "O", "O", "O", "Zn", "Zn", "Zn", "Zn", "O", "Zn", "O", "Zn", "O", "Zn", "O", "Zn", "O", "Zn", "O", "Zn", "O", "Zn", "O", "Zn", "O", "Zn", "O", "Zn", "O", "Zn", "O", "Zn", "O", "Zn", "O", "Zn", "O", "Zn", "O", "Zn", "O", "Zn", "O", "Zn", "O", "Zn", "O", "Zn", "O", "Zn", "O", "Zn", "O", "Zn", "O", "Zn", "Zn", "Zn", "O", "O", "O", "O", "Zn", "Zn", "Zn", "O", "O", "Zn", "Zn", "O", "O", "O", "Zn", "Zn", "O", "Zn", "Zn", "O", "O", "O", "Zn", "Zn", "O", "Zn", "O", "Mo", "Mo", "Mo", "Mo", "Mo", "Mo", "Mo", "Mo", "B", "B", "B", "B", "Mo", "Mo", "Mo", "Mo", "Mo", "Mo", "Mo", "Mo", "B", "B", "B", "B", "Mo", "Mo", "Mo", "Mo", "Mo", "Mo", "Mo", "Mo", "B", "B", "B", "B", "Mo", "Mo", "Mo", "Mo", "Mo", "Mo", "Mo", "Mo"], "cartesian_positions_angstrom": [[-5.51, 0.246, -15.556], [-3.434, 0.286, -15.548], [-8.309, 0.32, -15.486], [-0.573, 0.332, -15.492], [-2.032, 3.82, -14.763], [-4.513, 2.085, -14.682], [-6.877, 3.766, -14.634], [-9.35, 2.223, -14.53], [-2.064, 1.086, -13.732], [-4.461, 4.689, -13.679], [-6.866, 0.866, -13.628], [-9.318, 4.893, -13.557], [-3.191, 2.897, -13.161], [-1.17, 0.146, -12.184], [-5.35, 0.502, -12.127], [-1.281, 3.168, -12.164], [-8.254, 2.758, -12.123], [-8.17, 0.674, -12.061], [-4.995, 2.501, -12.066], [-4.925, 5.122, -10.257], [-4.911, 3.141, -10.263], [-8.079, 3.218, -10.255], [-1.569, 3.226, -10.246], [-1.583, 5.245, -10.226], [-8.087, 5.201, -10.222], [-3.267, 0.577, -9.437], [-3.22, 2.57, -9.392], [-9.697, 0.613, -9.298], [-6.484, 0.574, -9.287], [-9.694, 2.583, -9.281], [-6.504, 2.54, -9.265], [-3.24, 3.214, -7.537], [-3.245, 5.198, -7.501], [-6.478, 3.214, -7.445], [-0.001, 5.205, -7.416], [0.004, 3.228, -7.448], [-6.479, 5.19, -7.403], [-1.646, 0.618, -6.561], [-4.837, 0.613, -6.552], [-8.099, 0.617, -6.52], [-1.638, 2.602, -6.536], [-4.835, 2.594, -6.533], [-8.099, 2.593, -6.5], [-4.855, 0.002, -4.657], [-4.856, 3.246, -4.687], [-1.623, 0.006, -4.663], [-1.622, 3.249, -4.688], [-8.098, -0.0, -4.638], [-8.097, 3.25, -4.664], [-6.478, 2.62, -3.74], [-6.478, 0.64, -3.74], [-3.239, 2.62, -3.74], [-3.239, 0.64, -3.74], [0.0, 2.62, -3.74], [0.0, 0.64, -3.74], [-3.239, 0.008, -1.87], [-3.239, 3.253, -1.87], [0.0, 0.008, -1.87], [0.0, 3.253, -1.87], [-6.478, 0.008, -1.87], [-6.478, 3.253, -1.87], [-4.858, 2.62, -0.935], [-4.858, 0.64, -0.935], [-1.619, 2.62, -0.935], [-1.619, 0.64, -0.935], [-8.097, 2.62, -0.935], [-8.097, 0.64, -0.935], [-1.619, 0.008, 0.935], [-1.619, 3.253, 0.935], [-8.097, 0.008, 0.935], [-8.097, 3.253, 0.935], [-4.858, 0.008, 0.935], [-4.858, 3.253, 0.935], [-3.239, 2.62, 1.87], [-3.239, 0.64, 1.87], [0.0, 2.62, 1.87], [0.0, 0.64, 1.87], [-6.478, 2.62, 1.87], [-6.478, 0.64, 1.87], [0.0, 0.008, 3.74], [0.0, 3.253, 3.74], [-6.478, 0.008, 3.74], [-6.478, 3.253, 3.74], [-3.239, 0.008, 3.74], [-3.239, 3.253, 3.74], [-1.62, 2.613, 4.648], [-1.622, 0.633, 4.687], [-8.097, 2.617, 4.646], [-8.098, 0.638, 4.675], [-4.857, 2.621, 4.66], [-4.858, 0.639, 4.686], [-8.103, 5.216, 6.519], [-1.641, 5.212, 6.536], [-4.854, 5.225, 6.536], [-1.616, 3.232, 6.53], [-8.094, 3.239, 6.529], [-4.848, 3.243, 6.552], [-6.487, 0.633, 7.463], [-9.712, 2.584, 7.419], [-6.479, 2.613, 7.441], [-3.224, 2.596, 7.448], [-0.009, 0.605, 7.473], [-3.245, 0.614, 7.516], [-6.495, 5.233, 9.304], [-0.013, 5.148, 9.294], [-9.695, 3.182, 9.308], [-6.505, 3.26, 9.331], [-3.158, 3.231, 9.334], [-3.284, 5.21, 9.378], [-4.839, 2.705, 10.173], [-4.906, 0.748, 10.254], [-1.57, 2.518, 10.236], [-8.102, 2.565, 10.252], [-8.138, 0.575, 10.275], [-1.614, 0.533, 10.302], [-4.616, 3.711, 11.867], [-5.263, 0.487, 12.159], [-7.982, 0.034, 12.119], [-1.229, 3.067, 12.122], [-1.554, 5.116, 12.112], [-8.051, 3.182, 12.132], [-9.478, 3.428, 13.644], [-4.551, 3.546, 13.694], [-7.066, 2.06, 13.672], [-2.138, 2.039, 13.7], [-9.455, 1.088, 14.645], [-6.972, 4.686, 14.567], [-2.21, 4.676, 14.634], [-4.582, 1.158, 14.707], [-8.031, 2.841, 15.528], [-1.177, 2.82, 15.553], [-6.035, 2.837, 15.537], [-3.155, 2.827, 15.576], [-9.456, 4.471, 16.378], [-4.598, 4.496, 16.449], [-7.027, 1.021, 16.531], [-2.167, 1.026, 16.571], [-4.601, 1.965, 17.33], [-9.45, 1.944, 17.303], [-2.162, 3.724, 17.475], [-7.033, 3.724, 17.444], [-5.687, 0.194, 18.339], [-0.785, 0.183, 18.328], [-3.514, 0.195, 18.348], [-8.404, 0.182, 18.32], [-4.593, 3.65, 19.289], [-9.457, 3.634, 19.28], [-7.036, 1.882, 19.285], [-2.158, 1.878, 19.305], [-7.034, 4.5, 20.16], [-2.158, 4.516, 20.187], [-4.597, 1.047, 20.202], [-9.456, 1.027, 20.215], [-8.384, 2.791, 21.153], [-3.46, 2.806, 21.147], [-5.714, 2.801, 21.131], [-0.83, 2.798, 21.161], [-7.033, 1.09, 22.015], [-2.158, 1.106, 22.056], [-9.46, 4.548, 22.172], [-4.588, 4.568, 22.127], [-9.469, 1.856, 23.092], [-4.588, 1.87, 23.022], [-7.03, 3.632, 22.907], [-2.158, 3.657, 22.975]]}, "structure_relaxed_in_r2scan": {"lattice_angstrom": [[0.0, 5.226, 0.0], [-9.716, 0.0, 0.0], [-2.564, -0.104, 39.504]], "species": ["B", "B", "B", "B", "Mo", "Mo", "Mo", "Mo", "Mo", "Mo", "Mo", "Mo", "B", "O", "O", "Zn", "Zn", "O", "Zn", "Zn", "O", "O", "O", "Zn", "Zn", "O", "Zn", "O", "O", "Zn", "Zn", "O", "Zn", "O", "Zn", "O", "Zn", "O", "O", "O", "Zn", "Zn", "Zn", "Zn", "O", "Zn", "O", "Zn", "O", "Zn", "O", "Zn", "O", "Zn", "O", "Zn", "O", "Zn", "O", "Zn", "O", "Zn", "O", "Zn", "O", "Zn", "O", "Zn", "O", "Zn", "O", "Zn", "O", "Zn", "O", "Zn", "O", "Zn", "O", "Zn", "O", "Zn", "O", "Zn", "O", "Zn", "O", "Zn", "O", "Zn", "O", "Zn", "Zn", "Zn", "O", "O", "O", "O", "Zn", "Zn", "Zn", "O", "O", "Zn", "Zn", "O", "O", "O", "Zn", "Zn", "O", "Zn", "Zn", "O", "O", "O", "Zn", "Zn", "O", "Zn", "O", "Mo", "Mo", "Mo", "Mo", "Mo", "Mo", "Mo", "Mo", "B", "B", "B", "B", "Mo", "Mo", "Mo", "Mo", "Mo", "Mo", "Mo", "Mo", "B", "B", "B", "B", "Mo", "Mo", "Mo", "Mo", "Mo", "Mo", "Mo", "Mo", "B", "B", "B", "B", "Mo", "Mo", "Mo", "Mo", "Mo", "Mo", "Mo", "Mo"], "cartesian_positions_angstrom": [[-5.574, 0.249, -15.529], [-3.407, 0.292, -15.52], [-8.248, 0.32, -15.47], [-0.567, 0.355, -15.502], [-2.027, 3.844, -14.714], [-4.488, 2.081, -14.678], [-6.83, 3.651, -14.463], [-9.362, 2.252, -14.498], [-2.02, 1.164, -13.742], [-4.488, 4.678, -13.68], [-6.88, 1.069, -13.68], [-9.303, 4.812, -13.611], [-3.208, 2.924, -13.105], [-1.163, 0.225, -12.194], [-5.325, 0.484, -12.136], [-1.251, 3.176, -12.141], [-8.227, 2.764, -12.089], [-8.168, 0.608, -12.116], [-5.166, 2.562, -12.098], [-4.921, 5.154, -10.286], [-4.921, 3.171, -10.26], [-8.089, 3.24, -10.216], [-1.564, 3.268, -10.22], [-1.579, 5.284, -10.259], [-8.085, 5.228, -10.262], [-3.262, 0.603, -9.438], [-3.233, 2.598, -9.423], [-9.692, 0.638, -9.299], [-6.486, 0.598, -9.293], [-9.699, 2.608, -9.269], [-6.502, 2.566, -9.265], [-3.242, 3.229, -7.534], [-3.242, 5.213, -7.53], [-6.479, 3.23, -7.426], [0.001, 5.22, -7.438], [0.003, 3.245, -7.42], [-6.479, 5.205, -7.428], [-1.646, 0.628, -6.558], [-4.835, 0.621, -6.551], [-8.098, 0.628, -6.516], [-1.646, 2.611, -6.544], [-4.832, 2.603, -6.542], [-8.098, 2.602, -6.501], [-4.854, 0.004, -4.673], [-4.855, 3.248, -4.679], [-1.623, 0.007, -4.678], [-1.623, 3.25, -4.679], [-8.097, 0.001, -4.65], [-8.097, 3.253, -4.65], [-6.478, 2.62, -3.74], [-6.478, 0.64, -3.74], [-3.239, 2.62, -3.74], [-3.239, 0.64, -3.74], [0.0, 2.62, -3.74], [0.0, 0.64, -3.74], [-3.239, 0.008, -1.87], [-3.239, 3.253, -1.87], [0.0, 0.008, -1.87], [0.0, 3.253, -1.87], [-6.478, 0.008, -1.87], [-6.478, 3.253, -1.87], [-4.858, 2.62, -0.935], [-4.858, 0.64, -0.935], [-1.619, 2.62, -0.935], [-1.619, 0.64, -0.935], [-8.097, 2.62, -0.935], [-8.097, 0.64, -0.935], [-1.619, 0.008, 0.935], [-1.619, 3.253, 0.935], [-8.097, 0.008, 0.935], [-8.097, 3.253, 0.935], [-4.858, 0.008, 0.935], [-4.858, 3.253, 0.935], [-3.239, 2.62, 1.87], [-3.239, 0.64, 1.87], [0.0, 2.62, 1.87], [0.0, 0.64, 1.87], [-6.478, 2.62, 1.87], [-6.478, 0.64, 1.87], [0.0, 0.008, 3.74], [0.0, 3.253, 3.74], [-6.478, 0.008, 3.74], [-6.478, 3.253, 3.74], [-3.239, 0.008, 3.74], [-3.239, 3.253, 3.74], [-1.619, 2.613, 4.659], [-1.622, 0.634, 4.674], [-8.097, 2.616, 4.658], [-8.097, 0.638, 4.665], [-4.857, 2.622, 4.673], [-4.858, 0.64, 4.675], [-8.104, 5.224, 6.526], [-1.642, 5.219, 6.541], [-4.858, 5.235, 6.542], [-1.618, 3.242, 6.523], [-8.099, 3.247, 6.522], [-4.852, 3.253, 6.546], [-6.489, 0.648, 7.455], [-9.715, 2.594, 7.437], [-6.484, 2.627, 7.458], [-3.226, 2.612, 7.465], [-0.011, 0.616, 7.459], [-3.248, 0.631, 7.498], [-6.498, 5.264, 9.32], [-0.023, 5.171, 9.306], [-9.706, 3.203, 9.304], [-6.514, 3.287, 9.321], [-3.164, 3.261, 9.326], [-3.29, 5.241, 9.384], [-4.848, 2.744, 10.192], [-4.909, 0.79, 10.24], [-1.579, 2.546, 10.265], [-8.113, 2.59, 10.268], [-8.144, 0.602, 10.262], [-1.623, 0.559, 10.289], [-4.642, 3.754, 11.85], [-5.232, 0.519, 12.168], [-7.972, 0.047, 12.118], [-1.281, 3.119, 12.119], [-1.644, 5.131, 12.117], [-8.049, 3.199, 12.126], [-9.474, 3.492, 13.67], [-4.554, 3.556, 13.69], [-7.074, 2.028, 13.688], [-2.117, 2.017, 13.723], [-9.45, 1.068, 14.601], [-6.953, 4.674, 14.545], [-2.205, 4.652, 14.634], [-4.565, 1.177, 14.695], [-8.028, 2.831, 15.54], [-1.15, 2.812, 15.576], [-6.023, 2.831, 15.535], [-3.136, 2.817, 15.589], [-9.444, 4.465, 16.37], [-4.584, 4.462, 16.442], [-7.01, 1.006, 16.532], [-2.15, 1.008, 16.581], [-4.594, 1.947, 17.321], [-9.431, 1.929, 17.297], [-2.154, 3.705, 17.503], [-7.011, 3.702, 17.459], [-5.658, 0.166, 18.336], [-0.77, 0.162, 18.329], [-3.518, 0.169, 18.342], [-8.381, 0.163, 18.317], [-4.572, 3.622, 19.298], [-9.443, 3.613, 19.288], [-7.022, 1.849, 19.321], [-2.144, 1.84, 19.337], [-7.023, 4.454, 20.179], [-2.137, 4.469, 20.211], [-4.582, 1.01, 20.204], [-9.435, 0.985, 20.218], [-8.39, 2.772, 21.177], [-3.481, 2.782, 21.175], [-5.674, 2.78, 21.155], [-0.785, 2.774, 21.175], [-7.022, 1.077, 22.047], [-2.146, 1.102, 22.096], [-9.454, 4.546, 22.215], [-4.562, 4.548, 22.177], [-9.45, 1.88, 23.118], [-4.601, 1.863, 23.054], [-7.016, 3.631, 22.933], [-2.135, 3.644, 22.994]]}}], "notes_on_the_results": {"notes": ["at electron barriers under 0.37 eV the Fermi level is inside r²SCAN's own conduction band, whose electrons may hold the barrier up", "the search could add or remove atoms at the chemical potentials given, as if from a reservoir, and the interface energy includes what that gained; had the two crystals been their only source, with pure elements left over, the same cells would give 2.10 J/m², or less if those elements reacted in turn"]}, "run_times": ["structure search with the learned potential PET-MAD (165 atoms): 575 s on 16 vCPUs (Intel Xeon).", "r²SCAN relaxation in our DFT code (165 atoms): 323 s on 16 vCPUs (AMD EPYC).", "r²SCAN single point in our DFT code (165 atoms): 969 s on 16 vCPUs (AMD EPYC)."]}